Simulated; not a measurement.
{"formula": "Pt", "space_group": "Fm-3m", "property": "the elastic constants, and the bulk, shear and Young's moduli, in a hybrid", "method": {"name": "small strains in a hybrid, starting from the crystal as relaxed in HSEsol", "program": "dft", "run_in": "HSEsol", "in_general": "The crystal is strained slightly along each independent direction, in the hybrid that relaxed it and its own magnetic order. Each cell's atoms are relaxed on a coarse k-mesh, and r²SCAN's change of stress on a fine one corrects for that, except in a magnetic or correlated insulator, or where a strain nearly closes r²SCAN's gap. The moduli are Hill's means at 0 K. The DFT code relaxes the crystal and each strained cell's atoms, and gives the stresses. Our own scripts combine them and fit the constants."}, "caution": "Some of these results are doubtful; see the notes after them.", "values": {"bulk_modulus_in_GPa": null, "shear_modulus_in_GPa": null, "Young's_modulus_in_GPa": null}, "structure": {"cell": {"a": 3.904}, "sites": [["Pt", "4a", 0, 0, 0]], "relaxed_in": "HSEsol", "starting_structure": "a measured one from the Crystallography Open Database"}, "notes_on_the_results": {"notes": ["There are no reliable elastic constants in HSEsol. A strained cell lies 1.4 meV per atom higher than it would if its stress were linear in the strain, so the stresses give no reliable elastic constants. That can happen where a strain lets an open shell's orbitals or spins settle into another state, or where the crystal is near an instability.", "A linear fit to the stresses all the same gives, in GPa, C₁₁ = 369, C₁₂ = 253, C₄₄ = 87.1 (atoms relaxed under strains of about 2%). Hill's mean of those gives a bulk modulus of 292 GPa and a shear modulus of 73.9 GPa. These numbers may be far off, and don't count as results."]}, "run_times": {"this_calculation": ["r²SCAN relaxation in a fixed cell for the elastic constants, 2 runs (1 atom, 29×29×29 k-mesh, spin-polarised, 1 step): 21 to 25 s each on 4 vCPUs (Intel Xeon).", "r²SCAN relaxation in a fixed cell for the elastic constants, 4 runs (1 atom, 29×29×29 k-mesh, spin-polarised, 1 step): 23 to 66 s each on 16 vCPUs, summing to 3.0 min.", "HSEsol relaxation in a fixed cell for the elastic constants, 4 runs (1 atom, 14×14×14 k-mesh, spin-polarised, 1 step): 45 s to 3.5 min each on 16 vCPUs, summing to 8.4 min.", "r²SCAN single point for the elastic constants, 16 runs (1 atom, spin-polarised): from 3 s (14×14×14 k-mesh) to 76 s (29×29×29 k-mesh) on 4 vCPUs, summing to 7.4 min.", "HSEsol single point for the elastic constants, 2 runs (1 atom, 16×16×16 k-mesh, spin-polarised): 4.5 to 4.9 min each on 16 vCPUs.", "Together these used 6.1 vCPU-hours."]}}